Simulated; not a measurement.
{"property": "adsorption energy", "adsorbate": "GeH4", "adsorbate_name": "germane", "adsorbate_formula": "H4Ge", "surface": "a free monolayer of h-BN", "series": ["Adsorption of the hydrides of Ge, As, Se and Br on a free monolayer of h-BN, changing the element", "Adsorption of GeH4 on layered materials, changing the material"], "definition": "The energy of the slab with one adsorbate, less those of the relaxed clean slab and the free adsorbate, so that a negative one means binding. It has no zero-point, thermal or spin–orbit term.", "method": "Plane-wave PAW DFT, with a dipole correction and Gaussian smearing of 0.01 eV, extrapolated to none. r²SCAN+rVV10 relaxed the slabs at a cutoff of 570 eV with the Γ point. rev-vdW-DF2, RPBE-D3, HSE06-D3 and ωB97M-V are self-consistent single points on those structures, at 510 eV (570 for ωB97M-V). D3 is the dftd3 library's, with zero damping for RPBE and Becke–Johnson damping for HSE06. The free adsorbate is in a box, at Γ. The DFT code's cutoffs are the middle of a smooth edge, and its single points have its search for lower electronic states. The slab's runs have no spin, and that with the adsorbate was tested for a magnetic state.", "slab": "The sheet has the bulk crystal's lattice, and one atom is held so that it can't drift. Its cell has 25 B and 25 N, and one adsorbate on one side, which is 0.74 per nm².", "search": "The learned potential PET-MAD with D3 proposed poses from 80 starts and 48 further moves. DFT took a few steps in 5 trials, and went on to relax 3. The search was for the whole molecule, and didn't look for its reactions, whose products may lie much lower. Starts were put in contact, so a barrier may lie between the gas and a structure here.", "known_errors": "Against 9 measured energies of hydrocarbons, N₂ and CO on graphite or graphene, r²SCAN+rVV10 passed our check. It missed them by 0.01 eV on average (3% of their mean), and changes between like cases by 0.02 eV (7%). The other methods' errors in the energies were 6% in rev-vdW-DF2 and 6% in RPBE-D3. None of those adsorbates had Ge, so this case counts as unchecked. In 76 adsorptions of molecules on silicon and, less often, its oxide and nitride, mostly weak ones, the mean differences from our values corrected to CCSD(T) were 8% (0.05 eV) for r²SCAN+rVV10, 10% for rev-vdW-DF2, 12% for ωB97M-V, 15% for RPBE-D3 and 17% for HSE06-D3. In 70 random cases, two searches that were at least as thorough as this one differed by over 0.05 eV in five (by up to 1.2 eV, or about 50%), and in a sixth only one of them found a minimum with the molecule whole. So a lower structure is missed in a few per cent or more. In 25 cases, 1.3 to 2 times the area moved the energy by 0.02 eV on average (1%), and 0.19 at most. In 27 cases on nine crystalline faces, a slab half as thick again moved it by 0.01 eV on average (1%) and 0.08 at most, but on rutile TiO₂(110) the thickness moved it by up to 0.3 eV (12%).", "adsorption_energy_eV": {"r²SCAN+rVV10": -0.2, "rev-vdW-DF2": -0.19, "RPBE-D3": -0.2, "HSE06-D3": -0.25, "ωB97M-V": -0.24}, "agreement": "The 5 functionals agree on the sign. They span 0.06 eV, or 30% of r²SCAN+rVV10's value.", "in_r²SCAN+rVV10": {"geometry": {"about": "A bond here is a distance within 0.4 Å of the sum of two covalent radii, or 0.3 Å with H.", "binding": "No atom of it is within bonding distance of the surface, and it has no ordinary hydrogen bond.", "pair_that_comes_nearest_to_a_bond_ang": {"adsorbate Ge to surface N": 3.47}, "height_of_its_lowest_Ge_over_the_outermost_B_and_N_ang": 3.45, "its_most_changed_bonds_free_and_adsorbed_ang": {"Ge–H": [[1.519, 1.521], [1.519, 1.521], [1.519, 1.521], [1.52, 1.521]]}, "largest_move_in_the_slab_but_for_H_ang": {"N": 0.04}, "shortest_distance_to_its_periodic_images_ang": 10.06}, "parts_of_the_energy_eV": {"straining_the_slab": 0.0, "straining_the_adsorbate": 0.0, "joining_the_two_in_those_shapes": -0.2}, "rVV10's_term_within_the_whole_eV": -0.12, "bader_charges_e": {"net_on_the_adsorbate's_atoms": 0.0}, "dipole_of_the_free_adsorbate_debye": 0.0, "shift_of_the_vacuum_level_on_adsorption_eV": 0.02, "vibrations": {"about": "Harmonic and unscaled. The slab is fixed. Modes against the surface are rough, and those under 100 cm⁻¹ aren't listed.", "free_per_cm": [2177, 2176, 2176, 2163, 942, 941, 822, 820, 820], "adsorbed_per_cm": [2168, 2168, 2167, 2154, 938, 937, 822, 816, 816, 159, 155], "change_of_zero_point_energy_on_adsorption_eV": 0.02}, "structure": {"about": "In Å, from the slab's nearest atom, with z along the outward normal.", "cell_ang": [[12.503, 0.0, 0.0], [-6.251, 10.828, 0.0], [0.0, 0.0, 17.0]], "adsorbate": ["Ge -1.25 -0.73 3.46", "H -2.35 -1.65 2.95", "H -1.50 0.69 2.97", "H 0.10 -1.22 2.94", "H -1.24 -0.75 4.98"], "nearest_atoms_of_the_slab": ["B 0.00 0.00 0.00", "B -1.25 -2.17 0.00", "N 1.25 -0.72 0.00", "N -2.50 -2.89 0.00", "B -2.50 0.00 0.00", "N -2.50 1.44 0.00", "N -1.25 -0.72 -0.01", "B 1.25 -2.17 0.01", "B -3.75 -2.17 0.01", "B -1.25 2.17 0.01", "N 0.00 -2.89 0.01", "N -3.75 -0.72 0.01", "N 0.00 1.44 0.01"]}}, "orbital_levels_from_the_vacuum_eV": {"about": "A thin slab's edges differ from a thick crystal's, and may be those of either face. An empty level within 1.2 eV of the vacuum is left out.", "r²SCAN+rVV10": {"clean_slab_over_the_whole_zone": {"highest_filled": -6.03}, "free_adsorbate": {"highest_filled": -8.66}, "clean_slab_on_the_mesh": {"highest_filled": -6.44}, "with_the_adsorbate_on_the_mesh": {"highest_filled": -6.46, "shares_of_those_on_the_adsorbate": [0.0]}}, "HSE06": {"clean_slab_over_the_whole_zone": {"highest_filled": -6.57}, "free_adsorbate": {"highest_filled": -9.25}, "clean_slab_on_the_mesh": {"highest_filled": -7.0}, "with_the_adsorbate_on_the_mesh": {"highest_filled": -7.03, "shares_of_those_on_the_adsorbate": [0.0]}}}, "runs_below": "They are those on the slab with its adsorbate, and any that ran out of memory. The references' had like inputs, and are left out with their warnings. The first steps were stopped after six on purpose, which the DFT code can call a failure.", "run_times": ["search for poses with the learned potential PET-MAD-S 1.6.0 and D3 (55 atoms): 511 s on 16 vCPUs (Intel Xeon).", "r²SCAN+rVV10 first steps from several poses in the DFT code, 2 runs (55 atoms): 137 to 416 s each on 8 vCPUs (Intel Xeon).", "r²SCAN+rVV10 relaxation, 3 runs (55 atoms): 13 to 17 s each on 8 vCPUs (AMD EPYC).", "r²SCAN+rVV10 forces at displaced structures, for vibrations, in the DFT code (55 atoms): 667 s on 8 vCPUs (Intel Xeon).", "r²SCAN+rVV10 single point, 2 runs (55 atoms): 37 to 54 s each on 8 vCPUs (AMD EPYC).", "rev-vdW-DF2 and RPBE single points (55 atoms): 12 s on 8 vCPUs (AMD EPYC).", "HSE06 single point (55 atoms): 110 s on 8 vCPUs (AMD EPYC).", "ωB97M-V single point (55 atoms): 197 s on 8 vCPUs (AMD EPYC)."]}